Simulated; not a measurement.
{"formula": "ZnFeGaO4", "space_group": "Imma", "property": "relaxed structure and formation energy", "method": {"name": "r²SCAN+U (U = 2.5 eV on Fe)", "program": "dft", "known_error": "On oxides and halides with a U in our tests, it missed measured formation enthalpies by 0.03 eV per atom and volumes by 1% on average. Its competing phases and elements may have used any of our builds. Put on one zero, their energies agreed within 0.13 meV per atom in nine of ten, but about one magnetic run in fifty ended in another state."}, "notes": ["A learned potential took the relaxation's first steps, and DFT finished it. No distortion of lower symmetry was looked for, except any that an order of spins or orbitals brings, so the crystal may be unstable against one.", "The hull is built from a list of measured and predicted phases of these elements, in the same method. Most of those were relaxed by a learned potential and then loosely by DFT, which in a few left the potential's cell as it was.", "The energies of the metals with a U, and of O₂, F₂ and Cl₂, each have a shift that is fitted to measured formation enthalpies.", "A label such as O1 counts that element's sites, in the structure's order.", "The formation energy is relative to hcp Zn, Fe's fitted energy, α-Ga and O₂'s fitted energy.", "Our list of phases has no other structure of this formula, so none was compared.", "The relaxed crystal is itself among the listed phases, one from the Materials Project.", "Its gap is called direct or indirect in the zone of the magnetic cell, which is twice as large as the crystal's primitive cell and folds its bands.", "In our tests on oxides, the gap in r²SCAN with a U missed measured ones by 0.5 eV on average, and was about as often too wide as too narrow.", "r²SCAN+U can choose the wrong magnetic order, or give one to a crystal that really has none."], "values": {"formation_energy_eV_per_atom": -1.895, "energy_above_hull_meV_per_atom": 7, "band_gap_eV": 2.05, "gap_is_direct": true, "least_direct_gap_eV": 2.05, "density_g_per_cm3": 5.73, "volume_Å3_per_atom": 10.56, "magnetic_order": "antiferromagnetic", "kind_of_order_is_decided_in_this_method": true, "net_moment_μB_per_formula_unit": 0.0, "dimensions_of_bonding": 3, "is_polar": false, "nearest_neighbours_Å": {"Zn–O": 1.97, "Ga–O": 1.99, "Fe–O": 2.02}, "neighbours": {"Zn": "4 O (2 at 1.97 and 2 at 1.98 Å) [ZnO₄ tetrahedron]", "Fe": "6 O (4 at 2.02 and 2 at 2.04 Å) [FeO₆ octahedron, angles 84 to 96°]", "Ga": "6 O (2 at 1.99 and 4 at 2.00 Å) [GaO₆ octahedron, angles 84 to 96°]", "O1": "1 Zn at 1.98 Å, 2 Ga at 2.00 Å and 1 Fe at 2.04 Å", "O2": "1 Zn at 1.97 Å, 1 Ga at 1.99 Å and 2 Fe at 2.02 Å"}, "shortest_distances_of_other_pairs_Å": {"Ga–Ga": 2.96, "Fe–Fe": 2.97, "Fe–Ga": 2.97, "Zn–Fe": 3.47, "Zn–Ga": 3.48, "Zn–Zn": 3.63}, "lowest_mixture_of_other_formulas": [{"formula": "ZnFe2O4", "space_group": "Fd-3m", "share_of_atoms": 0.5, "formation_energy_eV_per_atom": -1.705, "structure_is_from": "the Materials Project"}, {"formula": "ZnGa2O4", "space_group": "Fd-3m", "share_of_atoms": 0.5, "formation_energy_eV_per_atom": -2.097, "structure_is_from": "the Materials Project"}], "energy_above_that_mixture_meV_per_atom": 7}, "structure": {"cell": {"a": 5.922, "b": 5.934, "c": 8.411}, "sites": [["Zn", "4e", 0, 0.25, 0.6242], ["Fe", "4a", 0, 0, 0], ["Ga", "4c", 0.25, 0.25, 0.25], ["O", "8h", 0, 0.0244, 0.2414], ["O", "8i", 0.2315, 0.25, 0.0135]], "relaxed_in": "r²SCAN+U (U = 2.5 eV on Fe)", "before_relaxation": {"source": "a calculated one from the Materials Project", "space_group": "Imma", "cell": {"a": 6.002, "b": 6.011, "c": 8.51}, "sites": [["Zn", "4e", 0, 0.25, 0.6242], ["Fe", "4a", 0, 0, 0], ["Ga", "4c", 0.25, 0.25, 0.25], ["O", "8h", 0, 0.0245, 0.2402], ["O", "8i", 0.2297, 0.25, 0.0125]]}}, "notes_on_the_results": {"notes": ["Through its 4 O, Zn shares corners with 6 Fe and 6 Ga. Through its 6 O, Fe shares edges with 2 Fe and 4 Ga, and corners with 6 Zn. Through its 6 O, Ga shares edges with 4 Fe and 2 Ga, and corners with 6 Zn.", "Occupations of the d shells' natural orbitals, out of 1 for each spin, with U = 2.5 eV on Fe: Fe, majority 1.00 × 3, 0.99 × 2 and minority 0.28, 0.27, 0.08, 0.07 × 2."]}, "run_times": {"relaxation_and_ground_state": ["r²SCAN+U single point, 13 runs: from 8 s (14 atoms, 48 k-points, light settings) to 35 s (28 atoms, 24 k-points, spin-polarised, light settings) on 4 vCPUs (AMD EPYC), summing to 3.8 min.", "r²SCAN+U single point, 3 runs (spin-polarised): from 10 s (28 atoms, 32 k-points, light settings) to 22 s (28 atoms, 150 k-points) on 16 vCPUs (AMD EPYC), summing to 42 s.", "r²SCAN+U relaxation, 2 runs (14 atoms, 72 k-points, spin-polarised, 6 steps): 9 to 16 s each on 16 vCPUs (AMD EPYC).", "r²SCAN+U search for the lowest filling of the orbitals (14 atoms, 16 k-points, spin-polarised, light settings): 2.2 min on 4 vCPUs (AMD EPYC).", "r²SCAN+U single point with band energies, 2 runs (28 atoms, 150 k-points, spin-polarised): 19 s (bands at 8 k-points) and 30 s (bands at 73 k-points) on 16 vCPUs (AMD EPYC).", "Together these used 55 vCPU-minutes."]}}